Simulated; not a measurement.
{"defect": "interstitial H", "place": "2.0 Å from the electrode's outer plane at interface 1", "stack": "monoclinic ZrO₂(010) between TiN(001) electrodes with 5.5 more O per nm²", "series": ["Interstitial H, in a stack of monoclinic ZrO₂(010) between TiN(001) electrodes with 5.5 more O per nm², by its depth", "Interstitials at interface 1, in a stack of monoclinic ZrO₂(010) between TiN(001) electrodes with 5.5 more O per nm², by the element", "Interstitial H at the interface, for monoclinic ZrO₂ between electrodes, by the electrode"], "model": "The clean cell has 300 atoms and an area of 108 Å², with sides of 10.7 and 10.8 Å. It repeats the electrode and the oxide with no vacuum, so it's a shorted capacitor with two interfaces, whose outer planes of metal are 22.0 Å apart. The electrode is 5 atomic planes of rock-salt TiN(001). It's strained by +3.3% and −2.3% in the plane, to fit the oxide, which has r²SCAN's lattice. The oxide has 6 O atoms beyond its formula for each interface. From interface 1 to 2, its planes of 8 cations have 14, 16, 16, 16, 16, 16, 16 and 14 O atoms before, between and after them. The learned potential PET-MAD annealed its faces from 2200 K, with springs that kept the electrode whole and the layers from mixing. r²SCAN took the lowest of 3 such stacks, tried 14 local disturbances on it (none of the last round lowered it by over 0.06 eV), and relaxed its atoms and period. It is one model, and a real interface has many structures.", "method": "Plane-wave PAW DFT, with waves that fade out about a cutoff of 510 eV and end at 561, a shifted 2×2×1 k-mesh and 0.2 eV of Gaussian smearing, extrapolated to none. The meta-GGA r²SCAN relaxed all the atoms. The screened hybrid HSE06, the meta-GGA LAK and the GGA PBEsol are single points on its structures. Each functional's last run had a search for lower electronic states, and a free spin unless a note says otherwise. A hybrid gives the oxide the widest gap of these, and is the least suited to the metal. The learned potential PET-MAD tried it in 14 voids of this region, and relaxed 28 more starts around the best. r²SCAN relaxed 6 of the resulting forms. Before r²SCAN's lowest form was chosen, another learned potential relaxed 64 distortions of the best so far, and r²SCAN relaxed 2 of the new forms that it gave. The lattice is the clean stack's. Every formation energy includes r²SCAN's step to a 4×4×1 mesh, which is +0.08 eV. The oxide's band edges are its bulk's in the same functional, lined up by the potential at its inner atoms. The cell is neutral, so any charge on the defect comes from the electrodes, whose Fermi level sets it. Every value is for this cell's 9.2 × 10¹³ defects per cm², with no correction to a lone defect. Inside the oxide that density favours smaller charges, lowers a positive defect's levels and raises a negative one's. No value has vibrations or temperature.", "known_errors": "Against 10 measured barriers for electrons, in stacks with stoichiometric interfaces, HSE06 was 1.34 eV off on average (42% of their size), mostly too low. That failed our check, as it did no better between like cases than predicting no change. Against 8 measured barriers for electrons, in stacks with oxidised interfaces, HSE06 was 0.80 eV off on average (25% of their size), mostly too low. That failed our check, as it did no better between like cases than predicting no change. A defect's shift of the barrier had the measured sign in 9 of 9 cases in HSE06, as a median over sites, though 7 of those medians were under 0.1 eV. No formation energy or size of a shift was checked. Where this model's barriers differ from a real gate's, a defect inside the oxide can take another charge there, and its energy differs by about its charge times that. In r²SCAN, doubling the cell's area (at one k-point) lowered the formation energies of charged defects inside the oxide by 0.07 to 0.21 eV in HfO₂ (four cases, averaging 3.5% of their mean size) and by 0.4 to 0.5 eV in SiO₂ (three, 23%). It moved two in amorphous Al₂O₃ by −0.1 and +0.7 eV, the second of which had rebuilt the small cell's glass, and two at an interface by up to 0.06 eV. A harder search, from other random starts, agreed within 0.02 eV in 22 of 23 sampled cases, and lowered one O vacancy in a glass by 1.4 eV (23%). Both used only PET-MAD. Further starts from another learned potential lowered 5 of 50 cases by over 0.1 eV, by a median of 0.4 eV (19%) and up to 4.8, and the method says whether this case had those. No search annealed, so a lower form can still be missed, above all in a glass.", "notes": ["The defect's forces on r²SCAN's structure reach 0.6 eV/Å in PBEsol, so a relaxation of its own would lower that energy."], "conventions": "A formation energy exchanges atoms with H₂ molecules. Edges and peaks count from the Fermi level, and the near atoms' places from the defect, with z rising through the oxide from interface 1 to 2. The barrier runs from the Fermi level to the oxide's conduction edge. The bands' shift fades towards a far electrode because the two are shorted. The barrier's shift follows that of the bands back to the nearer interface, and a positive one raises the electrode's effective work function. A peak is one in the density of Kohn–Sham states on the oxide's atoms near the defect, between −5 and +2.8 eV, and isn't a charge transition level. An orbital of both spins that lay wholly on those atoms would count as two states.", "formation_energy_eV": {"HSE06": 0.01, "LAK": 0.19, "r²SCAN": 0.07, "PBEsol": -0.25}, "electron_barrier_of_the_clean_interface_eV": {"HSE06": 1.68, "LAK": 1.42, "r²SCAN": 1.39, "PBEsol": 1.18}, "shift_of_that_barrier_eV": {"HSE06": -0.11, "LAK": -0.1, "r²SCAN": -0.1, "PBEsol": -0.09}, "agreement_of_the_functionals": {"formation_energy": "opposite signs, with a spread of 0.44 eV", "shift_of_the_barrier": "the same sign in all, with a spread of 0.02 eV, or 20% of its mean size"}, "relaxed_structure": {"r²SCAN": {"bonds_angstrom": {"H301": {"O290": 0.97}}, "largest_move_of_a_host_atom_angstrom": {"within 5 Å": 0.24, "beyond": 0.05}, "near_atoms_angstrom": {"H301": [0.0, 0.0, 0.0], "O290": [0.14, -0.96, -0.13], "O121": [-1.17, 1.74, -0.15], "Ti112": [0.16, -1.1, -2.18], "N100": [0.55, 1.04, -2.19], "Zr129": [1.87, -1.62, 0.9], "O137": [1.73, 0.05, 2.14], "Zr134": [-2.15, 0.99, 1.47], "O125": [2.82, 0.0, -0.16], "O292": [1.61, 2.36, 0.09], "O149": [-0.97, -0.07, 2.71], "Ti104": [-1.61, 1.51, -1.92], "N101": [-1.85, -0.67, -2.26], "O126": [-3.02, -0.14, -0.08], "Ti111": [2.61, 0.49, -2.04], "O143": [-0.61, 2.36, 2.49], "O141": [0.33, -2.52, 2.42]}}}, "other_minima_without_the_electronic_search": {"r²SCAN": [{"eV_higher": 0.04, "bonded_to": "one O"}, {"eV_higher": 0.1, "bonded_to": "one O"}, {"eV_higher": 0.14, "bonded_to": "one N and one Ti"}, {"eV_higher": 0.17, "bonded_to": "one N"}]}, "electrons": {"HSE06": {"oxide_edges_nearest_the_defect_in_the_clean_stack_eV": {"valence": -3.53, "conduction": 1.68}, "those_edges_as_the_layer_of_defects_shifts_them_eV": {"valence": -3.62, "conduction": 1.59}, "peaks_that_it_adds_in_that_gap": "none found", "bader_electrons_gained_by_the_electrode": 0.39, "bader_charges": {"H301": 0.6, "O290": -1.31}, "their_changes_from_the_clean_stack": {"O290": -0.08}, "spin_on_the_near_atoms_muB": 0.0, "shift_of_the_oxide's_bands_eV_by_distance_from_that_interface": {"5 Å": -0.09, "8 Å": -0.08, "11 Å": -0.07, "14 Å": -0.05, "18 Å": -0.03}}, "LAK": {"oxide_edges_nearest_the_defect_in_the_clean_stack_eV": {"valence": -2.86, "conduction": 1.42}, "those_edges_as_the_layer_of_defects_shifts_them_eV": {"valence": -2.94, "conduction": 1.34}, "peaks_that_it_adds_in_that_gap": "none found", "bader_electrons_gained_by_the_electrode": 0.38, "bader_charges": {"H301": 0.59, "O290": -1.3}, "their_changes_from_the_clean_stack": {"O290": -0.08}, "spin_on_the_near_atoms_muB": 0.0, "shift_of_the_oxide's_bands_eV_by_distance_from_that_interface": {"5 Å": -0.08, "8 Å": -0.07, "11 Å": -0.06, "14 Å": -0.05, "18 Å": -0.03}}, "r²SCAN": {"oxide_edges_nearest_the_defect_in_the_clean_stack_eV": {"valence": -2.76, "conduction": 1.39}, "those_edges_as_the_layer_of_defects_shifts_them_eV": {"valence": -2.84, "conduction": 1.32}, "peaks_that_it_adds_in_that_gap": "none found", "bader_electrons_gained_by_the_electrode": 0.38, "bader_charges": {"H301": 0.59, "O290": -1.29}, "their_changes_from_the_clean_stack": {"O290": -0.09}, "spin_on_the_near_atoms_muB": 0.0, "shift_of_the_oxide's_bands_eV_by_distance_from_that_interface": {"5 Å": -0.07, "8 Å": -0.07, "11 Å": -0.06, "14 Å": -0.04, "18 Å": -0.03}}, "PBEsol": {"oxide_edges_nearest_the_defect_in_the_clean_stack_eV": {"valence": -2.41, "conduction": 1.18}, "those_edges_as_the_layer_of_defects_shifts_them_eV": {"valence": -2.47, "conduction": 1.12}, "peaks_that_it_adds_in_that_gap": "none found", "bader_electrons_gained_by_the_electrode": 0.34, "bader_charges": {"H301": 0.59, "O290": -1.25}, "their_changes_from_the_clean_stack": {"O290": -0.12}, "spin_on_the_near_atoms_muB": 0.0, "shift_of_the_oxide's_bands_eV_by_distance_from_that_interface": {"5 Å": -0.06, "8 Å": -0.06, "11 Å": -0.05, "14 Å": -0.04, "18 Å": -0.02}}}, "run_times": ["survey of an interstitial's places with the learned potential PET-MAD (301 atoms): 113 s on 16 vCPUs (AMD EPYC).", "search of the defect's forms with the learned potential PET-MAD (301 atoms): 344 s on 16 vCPUs (AMD EPYC).", "relaxation with r²SCAN, 9 runs (300 to 301 atoms): 106 to 649 s each on 16 vCPUs (AMD EPYC, Intel Xeon).", "single point with r²SCAN, 4 runs (300 to 301 atoms): 220 to 1,071 s each on 32 vCPUs (AMD EPYC).", "relaxations with a learned potential, and not DFT (301 atoms): 16 s on one shared H100.", "single point with HSE06, 2 runs (300 to 301 atoms): 244 to 459 s each on one H200.", "single point with LAK, 2 runs (300 to 301 atoms): 577 to 1,116 s each on 32 vCPUs (AMD EPYC).", "single point with PBEsol, 2 runs (300 to 301 atoms): 418 to 834 s each on 32 vCPUs (AMD EPYC)."]}